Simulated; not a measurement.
{"formula": "BaCu6Ge2S8", "space_group": "Pbcm", "property": "self-trapping of a carrier as a small polaron", "of": {"carrier": "hole"}, "method": {"name": "r²SCAN supercell at one k-point, searched from several distortions in PBEsol, with the carrier's self-interaction avoided by taking its energy from an orbital of the distorted, neutral cell and its forces from a run with a twentieth of it", "program": "VASP 6.6.1, with our DFT code for the permittivities", "known_error": "In 34 cases in oxides and halides, of which only three were free holes, it agreed with measurement on whether a carrier traps itself."}, "notes": ["Only a few of the crystal's bonds and sites were distorted, so a trap elsewhere isn't ruled out.", "The remaining notes are on the crystal's structure and ground state.", "r²SCAN puts Cu's and Ag's filled d levels too high, so such a compound's gap is typically 0.6 to 1.1 eV too narrow, and can close."], "structure": {"cell": {"a": 6.109, "b": 11.979, "c": 17.485}, "sites": [["Ba", "4d", 0.0693, 0.2281, 0.25], ["Cu", "8e", 0.0517, 0.0042, 0.6285], ["Cu", "8e", 0.4424, 0.5926, 0.5469], ["Cu", "8e", 0.4924, 0.2059, 0.1247], ["Ge", "4c", 0.0082, 0.25, 0], ["Ge", "4d", 0.4566, 0.9573, 0.25], ["S", "4d", 0.1903, 0.4962, 0.25], ["S", "4d", 0.4219, 0.7716, 0.25], ["S", "8e", 0.2251, 0.63, 0.0556], ["S", "8e", 0.2285, 0.1656, 0.584], ["S", "8e", 0.3128, 0.0269, 0.1404]], "relaxed_in": "r²SCAN", "starting_structure": "a calculated one from the Materials Project"}, "values": {"trapping_energy_eV": 0.0}, "ground_state": {"method": "r²SCAN", "program": "our DFT code", "energy_above_hull_meV_per_atom": 24, "magnetic_order": "none"}, "notes_on_the_results": {"notes": ["The supercell has 136 atoms, and its images lie 12.2 Å apart. In that cell, at one mean-value k-point, away from Γ, VASP relaxed seven starting distortions with PBEsol, in which none bound the hole, and then the likeliest of them with r²SCAN. In r²SCAN, at that k-point, the undistorted cell's highest filled orbital is 68% on Cu and 30% on S, counting only what lies within spheres about the atoms.", "No self-trapped hole was found. From the likeliest starting structure it spread too far to count as localised in both functionals, even when the forces that it exerts on the atoms were artificially increased. So the trapping energy is given as 0. A large polaron, wider than the cell, isn't ruled out.", "A starting distortion around a single atom was calculated for Cu and S, and for no other element. A lower state may have been missed, since the starting structures covered two of the three sites of Cu and two of the five sites of S."]}, "run_times": {"this_property": ["Our DFT code, r²SCAN single point (68 atoms, 8 k-points): 21 s on 16 vCPUs (AMD EPYC).", "Our DFT code, r²SCAN DFPT Γ-point phonons, permittivity and Born charges with their ground state (68 atoms, 24 k-points, further k-points of its own for the field's response): 22 min on 16 vCPUs (AMD EPYC)."]}}